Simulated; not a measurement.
{"formula": "InAl3As4", "space_group": "P-43m", "property": "orbital make-up of the electronic states", "method": {"name": "r²SCAN, with Löwdin's projections of the states", "program": "our DFT code", "known_error": "In our tests on 61 crystals, our DFT code and VASP agreed within 0.05 eV on a centre and 1 point on a share nine times in ten, but another choice of orbitals often changes a share by 10 to 60% of itself, and typically moves a centre by 0.1 eV, or by 0.3 for an early metal's d and 0.7 for a metal's p."}, "notes": ["Our DFT code projects the states on free atoms' orbitals, made orthogonal by Löwdin's method, and our own script averages over energy, so counts and shares are approximate.", "A shell's centre is the mean energy of the middle 80% of its filled states, over all its element's atoms, and its marks are the means around their 10% and 90% points. Its count includes its share of the bonds, so a formally empty shell has one too.", "Energies are from the valence-band top, and states are counted down to −17 eV. A shell may have gaps between its marks, so its centre is a mean and needn't be a level. Weight in a distant band can pull a mark far out, and the centre too.", "The shares of the highest filled and the lowest empty state are means over any states that are degenerate with them. Those within 0.3 eV can differ, since a flatter band nearby can outweigh that state.", "The rest of the states lies in shells that aren't named, such as most elements' outer s, or in no orbital, as between the atoms.", "These states are calculated without spin–orbit coupling, which would split In 5p.", "The remaining notes are on the crystal's structure and ground state.", "The gap in r²SCAN is typically 20 to 30% too narrow, by our tests."], "values": {"filled_shells": {"In 5s": {"electrons_per_atom": 1.0, "centre_eV": -5.61, "lower_mark_eV": -11.1, "upper_mark_eV": -2.8}, "In 5p": {"electrons_per_atom": 1.7, "centre_eV": null, "lower_mark_eV": null, "upper_mark_eV": -0.7}, "Al 3p": {"electrons_per_atom": 1.7, "centre_eV": null, "lower_mark_eV": null, "upper_mark_eV": -1.3}, "As 4s": {"electrons_per_atom": 1.4, "centre_eV": -10.65, "lower_mark_eV": -11.6, "upper_mark_eV": -7.4}, "As 4p": {"electrons_per_atom": 3.9, "centre_eV": -2.51, "lower_mark_eV": -5.2, "upper_mark_eV": -0.7}}, "shares_within_0.3_eV_of_the_valence_band_top_percent": {"As 4p": 85, "In 5p": 7, "Al 3p": 5, "As 4s": 1, "the rest": 2}, "shares_within_0.3_eV_of_the_conduction_band_bottom_percent": {"Al 3p": 40, "As 4s": 18, "In 5p": 13, "As 4p": 8, "In 5s": 7, "the rest": 14}, "shares_of_the_highest_filled_state_percent": {"As 4p": 87, "In 5p": 7, "Al 3p": 3, "As 4s": 1, "the rest": 3}, "shares_of_the_lowest_empty_state_percent": {"In 5s": 40, "As 4s": 25, "As 4p": 17, "the rest": 18}}, "structure": {"cell": {"a": 5.78}, "sites": [["In", "1a", 0, 0, 0], ["Al", "3c", 0, 0.5, 0.5], ["As", "4e", 0.2606, 0.2606, 0.2606]], "relaxed_in": "r²SCAN", "starting_structure": "an ordered model of a disordered alloy, made by putting other elements into a structure from the Materials Project or the Crystallography Open Database and relaxing it with the learned potential PET-OMat"}, "ground_state": {"method": "r²SCAN", "program": "our DFT code", "energy_above_hull_meV_per_atom": 11, "magnetic_order": "none"}, "notes_on_the_results": {"notes": ["Part of In 5p lies far down, among the s bands, which pull its lower mark down to −10.8 eV, and can pull its centre too, which comes out at −3.76 eV, so neither is given as a value.", "Part of Al 3p lies far down, among the s bands, which pull its lower mark down to −10.8 eV, and can pull its centre too, which comes out at −4.36 eV, so neither is given as a value."]}, "run_times": {"this_property": ["Our DFT code, r²SCAN single point with density of states (8 atoms, 5×5×5 k-mesh, 10×10×10 k-mesh for the density of states): 8 s on 16 vCPUs (AMD EPYC)."]}}